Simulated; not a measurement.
{"formula": "KSbSe2", "space_group": "P-1", "property": "electric field gradients and quadrupole couplings", "method": {"name": "r²SCAN+rVV10", "program": "dft", "known_error": "In our tests on 74 crystals, 83 quadrupole couplings of various elements lay typically 10% from the measured ones, and within 25% four times in five, though small ones can be far off."}, "notes": ["The gradients are for atoms at rest. Vzz is the tensor's principal value of largest size. A coupling is the size of eQVzz/h, for the isotope's tabulated quadrupole moment Q (Stone, IAEA, INDC(NDS)-0833, 2021). A site's number counts its element's sites in the structure's order.", "Spin–orbit coupling is left out, which can move the gradients at and beside Sb. In our tests it moved some heavy elements' by next to nothing, and Bi's in Bi₂Se₃ by over half.", "The remaining notes are on the crystal's structure and ground state.", "The gap in r²SCAN+rVV10 is typically 20 to 30% too narrow, by our tests."], "caution": "Some of these results are doubtful; see the notes after them.", "structure": {"cell": {"a": 6.435, "b": 6.435, "c": 12.427, "alpha": 99.34, "beta": 99.13, "gamma": 103.32}, "sites": [["K", "2i", 0.063, 0.3236, 0.1538], ["K", "2i", 0.4125, 0.7244, 0.5868], ["Sb", "2i", 0.0772, 0.1989, 0.65], ["Sb", "2i", 0.4897, 0.7742, 0.087], ["Se", "2i", 0.0681, 0.216, 0.4066], ["Se", "2i", 0.1009, 0.2142, 0.8796], ["Se", "2i", 0.4757, 0.8155, 0.8628], ["Se", "2i", 0.493, 0.2524, 0.6753]], "relaxed_in": "r²SCAN+rVV10", "starting_structure": "a measured one from the Crystallography Open Database"}, "values": {"sites": {"K1": {"Vzz_1e21_V_per_m2": 0.9, "asymmetry": 0.7, "isotope": "39K", "quadrupole_coupling_size_MHz": 1.31, "highest_NQR_line_MHz": 0.707}, "K2": {"Vzz_1e21_V_per_m2": -1.51, "asymmetry": 0.18, "isotope": "39K", "quadrupole_coupling_size_MHz": 2.2, "highest_NQR_line_MHz": 1.11}, "Sb1": {"Vzz_1e21_V_per_m2": -22.2, "asymmetry": 0.77, "Vzz_axis": "at 48° to its shortest bond (to Se)", "isotope": "121Sb", "quadrupole_coupling_size_MHz": 291, "highest_NQR_line_MHz": 80.0}, "Sb2": {"Vzz_1e21_V_per_m2": -22.6, "asymmetry": 0.62, "Vzz_axis": "at 43° to its shortest bond (to Se)", "isotope": "121Sb", "quadrupole_coupling_size_MHz": 296, "highest_NQR_line_MHz": 83.5}, "Se1": {"Vzz_1e21_V_per_m2": 30.7, "asymmetry": 0.62}, "Se2": {"Vzz_1e21_V_per_m2": -29.5, "asymmetry": 0.77}, "Se3": {"Vzz_1e21_V_per_m2": -28.7, "asymmetry": 0.93}, "Se4": {"Vzz_1e21_V_per_m2": 29.0, "asymmetry": 0.75}}}, "ground_state": {"method": "r²SCAN+rVV10", "program": "dft", "energy_above_hull_meV_per_atom": 0, "magnetic_order": "none"}, "notes_on_the_results": {"notes": ["By Löwdin's projections, Sb1's p orbital along the axis of Vzz holds 1.02 electrons, and the two across it 0.80 each on average; Sb2's p orbital along the axis of Vzz holds 1.01 electrons, and the two across it 0.80 each on average. These counts move charge from anions to cations, so they compare only between sites with like neighbours, and to about 0.03 electron. In our tests such counts followed large changes of a gradient, but not always those of about 10%.", "Where the asymmetry is near 1, Vzz's sign and axis say little."]}, "run_times": {"this_property": ["r²SCAN+rVV10 single point with electric field gradients (16 atoms, 100 k-points): 24 s on 16 vCPUs (AMD EPYC).", "r²SCAN+rVV10 single point (16 atoms, 100 k-points): 33 s on 16 vCPUs (AMD EPYC).", "Together these used 15 vCPU-minutes."]}}